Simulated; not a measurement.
{"formula": "MnFe2O4", "space_group": "Fd-3m", "property": "core-level binding energy in X-ray photoemission", "of": {"line": "Mn 2p3/2"}, "method": {"name": "r²SCAN+U (U = 1.7 eV on Mn and 2.5 eV on Fe) without the valence electrons' spin–orbit coupling, with a core electron taken out of one atom in a supercell of 56 atoms, and the valence electrons relaxed (ΔSCF)", "program": "dft", "known_error": "We have set no line with a U against a measurement. Without one, r²SCAN's own energies in crystals with a gap were usually too high, by up to 1.3 eV for a 1s line and 3.8 for others."}, "notes": ["Counted from the valence band's top, an energy tells as much of that top as of the atom's charge, and a spectrum that is counted from the Fermi level would lie higher.", "Whether the hole leaves its atom in the same spin state wasn't checked.", "The energies are the calculation's own, with no measured line to set their scale. In the supercell, the DFT code's search for a lower state of the electrons was off. Satellites, vibrations and surfaces are left out.", "The remaining notes are on the crystal's structure and ground state.", "In our tests on oxides, the gap in r²SCAN with a U missed measured ones by 0.5 eV on average, and was about as often too wide as too narrow.", "r²SCAN+U can choose the wrong magnetic order, or give one to a crystal that really has none."], "structure": {"origin_choice": 2, "cell": {"a": 8.533}, "sites": [["Mn", "8a", 0.125, 0.125, 0.125], ["Fe", "16d", 0.5, 0.5, 0.5], ["O", "32e", 0.2613, 0.2613, 0.2613]], "relaxed_in": "r²SCAN+U (U = 1.7 eV on Mn and 2.5 eV on Fe)", "starting_structure": "a calculated one from the Materials Project"}, "values": {"binding_energy_from_the_valence_band_top_eV": 641.93, "counted_from": "the valence band's top"}, "ground_state": {"method": "r²SCAN+U", "program": "dft", "energy_above_hull_meV_per_atom": 0, "magnetic_order": "ferrimagnetic"}, "notes_on_the_results": {"notes": ["The same calculation in plain r²SCAN gives 641.76 eV.", "The spins were started in the crystal's ferrimagnetic order. The calculated moment on Mn, if it is real, would split the line into a multiplet. The hole's spin is lined up with it in the cheaper way, and only that one energy is given.", "The hole leaves the supercell charged. The DFT code adds 0.36 eV for its periodic images, with the electrons' permittivity of 6.7 that it gives in PBEsol+U."]}, "run_times": {"this_property": ["r²SCAN+U single point (14 atoms, 108 k-points, spin-polarised): 4 s on 4 vCPUs (AMD EPYC).", "PBEsol+U DFPT permittivity and Born charges with their ground state (14 atoms, 6×6×6 k-mesh, 8×8×8 k-mesh for the field's response in a reduced basis, spin-polarised): 62 s on 16 vCPUs (AMD EPYC).", "pydefect, image-charge correction: 2 s on 4 vCPUs (AMD EPYC).", "r²SCAN+U ΔSCF core-level binding energy from a ground state and a core-hole run (56 atoms, 3×3×3 k-mesh, spin-polarised): 58 s on 16 vCPUs (AMD EPYC).", "r²SCAN single point (14 atoms, 108 k-points, spin-polarised): 5 s on 4 vCPUs (AMD EPYC).", "r²SCAN ΔSCF core-level binding energy from a ground state and a core-hole run (56 atoms, 3×3×3 k-mesh, spin-polarised): 2.4 min on 16 vCPUs (AMD EPYC).", "Together these used 71 vCPU-minutes."]}}